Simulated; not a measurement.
{"material": "amorphous SiO₂/largely crystalline HfO₂ with an oxide layer of 50% Po and 50% Th", "family": "dipole layers between amorphous silica and largely crystalline hafnia", "design": {"dopant": "Th", "codopant": "Po", "share": 50}, "added_cations_1e14_per_cm2": {"Po": 3.63, "Th": 3.63}, "method": "Learned potentials made this structure. NEP89 quenched the two films, and PET-MAD relaxed them, and then, with every mass set to 25 u, melted the middle of the stack at 5000 K, held it at 3200 K for 4.5 ps, cooled it to 1400 K in 9 ps and then to 100 K, and relaxed it. r²SCAN in our DFT code at 500 eV (PAW, Γ point, dipole correction) then relaxed it for up to 12 steps, towards 0.12 eV/Å. Atoms tagged 0 stayed where the potentials put them, and those tagged 2 moved as one body. The undoped stacks' and crystalline oxides' values were calculated beforehand in our DFT code, with the same PAW files. A threshold shift is the vacuum step of a blank, which is the same stack with a layer of HfO₂, less this stack's.", "check_against_measurements": {"summary": "This method missed its check against measured shifts twice. At first, against the stack with no layer, only three of La, Al, Y, Mg and Sc had the right sign, where four were asked. The blank was brought in after that, and Ti, Ta, Sr and three lanthanides were tried, the last with Y standing in for them in the melt. Differences between layers were then 0.32 V off (root mean square), where 0.25 was allowed and predicting no change gives 0.44. Against the blank, ten of the 11 shifts were too negative, and two of the three measured as positive weren't reproduced. The most negative shift was about twice the largest reported for it, and for the four new elements with negative measured shifts, differences were no better than predicting none. So the check supports a large change's direction, and not its size. Most measured doses are unknown, and two values are inferred from abstracts. The other elements, and the gap, thickness and energy, are unchecked.", "properties": {"threshold shift": {"bar": "missed, with differences between layers 0.32 V off, where 0.25 was allowed and predicting no change gives 0.44, and two of three measured positive shifts not reproduced", "least_change_taken_as_resolved": "0.75 V"}}}, "limits": "There is no silicon channel, gate metal or fixed charge, and the layer was put at the interface by hand. The potentials have no explicit long-range electrostatics. PET-MAD's energies favour large dipoles more than r²SCAN's do, so it probably exaggerates differences between layers. The slab's free faces can set its gap. The melt's height is fixed by an assumed volume for each oxide, which the added thickness mostly repeats.", "zero_of_the_shifts": "The blank only adds HfO₂ to HfO₂, which should shift nothing, yet its vacuum step lies 0.26 ± 0.05 V from that of the stack with no layer, for an unknown cause. So the zero of these shifts is unsure by about that much, and those from the blank were mostly more negative than the measured ones.", "cells": 127, "threshold_shift_V": {"mean": -0.834, "standard_error": 0.07}, "added_thickness_angstrom": {"mean": 3.18, "standard_error": 0.021}, "slab_gap_r2SCAN_plus_HSE06_opening_eV": {"mean": 3.913, "standard_error": 0.063}, "energy_per_cation_from_crystalline_oxide_eV": {"mean": 0.213, "standard_error": 0.032}, "single_cells_shifts_V": [-1.65, -1.23, -1.84, -1.93, -1.07, -1.38, 0.05, -2.01, -1.3, -0.93, -1.78, -1.06, -2.11, -0.76, -0.97, -2.64, -1.31, -1.2, -0.32, 0.49, -0.82, -0.59, -0.1, -0.45, -0.81, 0.11, -1.21, -0.3, -0.56, -0.63, 0.18, -1.19, -1.32, 0.26, -0.52, -2.21, -0.35, -1.32, -0.47, -1.2, 0.59, -0.43, -0.46, -3.18, -1.3, -0.2, -0.84, -0.74, -0.78, -0.45, -1.0, -3.32, -1.92, -0.87, -0.1, -1.47, -1.9, 0.22, -0.89, 0.07, -1.3, -0.58, -2.17, -1.07, -0.63, 0.04, -0.54, -0.92, -2.27, -0.47, 1.25, -0.5, -0.84, -1.2, -0.05, -2.51, -0.38, -1.82, -1.53, -1.06, -1.03, -0.42, -0.93, -0.95, -0.04, 0.32, -0.43, 0.33, -0.03, -0.61, -0.29, 0.37, 0.72, 0.33, -1.1, -1.52, -0.59, -0.75, -1.93, -1.59, -1.01, -0.92, 0.26, -0.54, -1.87, -0.14, -1.51, -0.61, -1.15, -0.59, -1.43, -0.96, -0.81, -0.41, -0.81, -0.23, -0.98, -0.22, -0.75, -1.41, 0.49, 0.62, -1.22, -1.33, -0.73, -0.09, -1.5], "report": "Means over 127 cells, each ± its standard error. Learned potentials melted, quenched and relaxed them, and r²SCAN relaxed their middles further.\nLeft out: 1 because the gap was under 0.2 eV.\nThreshold shift from the blank: −0.83 ± 0.07 V. Single cells scatter by 0.79 V, with quartiles of −1.30, −0.81 and −0.36 V.\nThat is a dipole of −0.31 ± 0.03 D for each added cation, counted positive where the hafnia's side is positive.\nFrom the stack with no layer, the shift would be −0.57 ± 0.08 V. The check against measurements didn't settle which zero is better.\nFormal ionic charges on the same atoms, with no electronic screening, would give −6.28 ± 0.52 V from the blank.\nIn 4 of the cells, HSE06 at fixed atoms moves the shift by −0.09 ± 0.02 V. That isn't included.\nNo measured shift was compared for Po.\nNo measured shift was compared for Th.\nPo: effective coordination number 3.7, with Po–O bonds of 2.09 Å. Of its oxygens, 38% also bind Si and 44% Hf. Its depths have a standard deviation of 2.2 Å.\nTh: effective coordination number 5.8, with Th–O bonds of 2.35 Å. Of its oxygens, 34% also bind Si and 58% Hf. Its depths have a standard deviation of 1.9 Å.\nAgainst the stack with no layer, Si–O–Si bridges change by −3.0 ± 0.2 a cell, and oxygens on just one Si by +6.3 ± 0.4. Against the blank, whose HfO₂ itself opens about two bridges, they change by −1.0 ± 0.2 and +2.2 ± 0.4.\nCells with an O–O bond: 1.\nThickness added to the stack with no layer: +3.18 ± 0.02 Å. The melt was held 3.17 Å taller, by an assumed 43.7 Å³ for each added cation with its oxygen, so this thickness mostly repeats an input.\nGap of the whole slab: 3.91 ± 0.06 eV, against 5.09 in the blank. It is r²SCAN's mean of 2.99 eV, plus the 0.93 eV that HSE06 adds in 4 of the cells.\nIn r²SCAN the highest filled state lies 93% on O, with 46% in the two unmelted outer layers. In r²SCAN the lowest empty state lies 47% on O, 45% on Po, with 4% in the two unmelted outer layers. A state's shares are as our DFT code divides it among the atoms, and another division would give other shares.\nEnergy to take in a cation from PoO₂ (space group 225, relaxed in r²SCAN in VASP) and ThO₂ (space group 225, relaxed in r²SCAN in VASP): +0.21 ± 0.03 eV. It includes what the fast quench leaves in the glass.\nr²SCAN's root mean square force on the melted atoms was 0.39 eV/Å before it relaxed them. The largest force left in a cell has a median of 0.12 eV/Å, and is at most 2.42.", "run_times": ["melt and quench of 2 cells with the learned potential PET-MAD, 64 runs (168 atoms): 4,283 to 6,099 s each on 4 vCPUs (AMD EPYC).", "r²SCAN relaxation in our DFT code, 128 runs (168 atoms): 510 to 3,477 s each on 16 vCPUs (AMD EPYC, Intel Xeon).", "HSE06 single point in our DFT code, 4 runs (168 atoms): 760 to 1,526 s each on 16 vCPUs (AMD EPYC, Intel Xeon)."]}